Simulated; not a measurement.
{"formula": "La2Au4GaSi3", "space_group": "P-4m2", "property": "Bader charges", "method": {"name": "r²SCAN, with Bader's analysis of the density", "program": "our DFT code", "known_error": "In our tests on over 100 crystals, our DFT code's and VASP's mean charges of an element differed by 0.01 e in the median, and by about 0.3 e at most, in perchlorates, where our DFT code's match a calculation with all the electrons."}, "notes": ["Sites are numbered by element in the order of the structure's list, and are given only where an element's atoms differ by 0.05 e or more.", "A Bader charge is not an oxidation state: in a salt it's usually smaller, and in an alloy it also counts how the atoms share the space.", "Our own script averages the atoms' charges, and gives any maximum of the density on a bond between two like atoms of a non-metal or metalloid to those atoms.", "Electrons between the atoms, as in an electride, count as an atom's unless the density has a maximum there.", "The values leave out spin–orbit coupling."], "structure": {"cell": {"a": 4.381, "c": 10.375}, "sites": [["La", "2g", 0, 0.5, 0.2477], ["Au", "1a", 0, 0, 0], ["Au", "1b", 0.5, 0.5, 0], ["Au", "2g", 0, 0.5, 0.6306], ["Ga", "1c", 0.5, 0.5, 0.5], ["Si", "1d", 0, 0, 0.5], ["Si", "2g", 0, 0.5, 0.8682]], "relaxed_in": "r²SCAN", "starting_structure": "a calculated one from the Alexandria database"}, "values": {"mean_charges_e": {"La": 1.63, "Au": -1.14, "Ga": 0.39, "Si": 0.31}, "charges_of_unlike_sites_e": {"Au1": -0.93, "Au2": -0.92, "Au3": -1.36}, "mean_basin_volumes_Å3": {"La": 21.5, "Au": 23.6, "Ga": 14.9, "Si": 15.6}}, "ground_state": {"method": "r²SCAN", "program": "our DFT code", "energy_above_hull_meV_per_atom": 0, "magnetic_order": "none"}, "run_times": {"this_property": ["Our DFT code, r²SCAN single point with Bader charges (10 atoms, 432 k-points): 36 s on 4 vCPUs (AMD EPYC)."]}}